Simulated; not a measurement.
{"formula": "GdFeCoSi2", "space_group": "I-4m2", "property": "electric field gradients and quadrupole couplings", "method": {"name": "r²SCAN", "program": "dft", "known_error": "In our tests on 74 crystals, none a known magnet or with a U, 83 quadrupole couplings lay typically 10% from the measured ones, but small ones can be far off, and in four salts with nearly degenerate d orbitals Fe's Mössbauer splittings were mostly 1.6 to 3 times too large."}, "notes": ["The gradients are for atoms at rest. Vzz is the tensor's principal value of largest size. A coupling is the size of eQVzz/h, for the isotope's tabulated quadrupole moment Q (Stone, IAEA, INDC(NDS)-0833, 2021).", "Spin–orbit coupling is left out, which can move the gradients at and beside Gd. In our tests it moved some heavy elements' by next to nothing, and Bi's in Bi₂Se₃ by over half.", "The gradient at Gd is less sure than the known error says: in our tests on three metals, Gd's was 0.4 to 1.6 times the measured one.", "The gradients are those of the magnetic state, whose order, uneven filling of the orbitals or slight distortion can give a site a gradient or an asymmetry that the structure's symmetry forbids. Where it makes a site's atoms differ, the largest is given. An NQR line leaves out the hyperfine field of that order, which would split it.", "The remaining notes are on the crystal's structure and ground state.", "r²SCAN puts the magnetic metals Cr, Fe and Co too low in energy beside many of their compounds, so one that has been made can seem unstable, most of all where that element is among its competing phases.", "r²SCAN can give a metal moments that are too large, or that the real one lacks, and can choose the wrong order."], "caution": "Some of these results are doubtful; see the notes after them.", "values": {"sites": {"Gd": {"Vzz_1e21_V_per_m2": -9.22, "asymmetry": 0.0, "isotope": "155Gd", "quadrupole_coupling_size_MHz": 283, "highest_NQR_line_MHz": 142}, "Fe": {"Vzz_1e21_V_per_m2": 0.08, "asymmetry": 0.0}, "Co": {"Vzz_1e21_V_per_m2": -1.94, "asymmetry": 0.0, "Vzz_axis": "along c", "isotope": "59Co", "quadrupole_coupling_size_MHz": 19.7, "highest_NQR_line_MHz": 4.22}, "Si": {"Vzz_1e21_V_per_m2": 2.88, "asymmetry": 0.31}}}, "structure": {"cell": {"a": 3.942, "c": 9.62}, "sites": [["Gd", "2a", 0, 0, 0], ["Fe", "2c", 0, 0.5, 0.25], ["Co", "2d", 0, 0.5, 0.75], ["Si", "4e", 0, 0, 0.3661]], "relaxed_in": "r²SCAN", "starting_structure": "a calculated one from the Open Quantum Materials Database"}, "ground_state": {"method": "r²SCAN", "program": "dft", "energy_above_hull_meV_per_atom": 20, "magnetic_order": "ferrimagnetic"}, "notes_on_the_results": {"notes": ["By Löwdin's projections, Co's d orbitals hold 7.98 electrons, and dxy + dx²−y² − (dxz + dyz)/2 − dz² is −0.16, with z along the axis of Vzz. These counts move charge from anions to cations, so they compare only between sites with like neighbours, and to about 0.03 electron. A positive imbalance makes Vzz more positive, but uneven p orbitals, which aren't counted, often outweigh it.", "At Gd, Fe and Si, a coarser mesh of k-points may change the gradient by up to a quarter, or by 0.04 × 10²¹ V/m² where it is small."]}, "run_times": {"this_property": ["r²SCAN single point with electric field gradients, 2 runs (5 atoms, spin-polarised): 31 s (3,087 k-points) and 54 s (5,400 k-points) on 16 vCPUs (AMD EPYC).", "r²SCAN single point (5 atoms, 1,125 k-points, spin-polarised): 51 s on 4 vCPUs (AMD EPYC).", "Together these used 26 vCPU-minutes."]}}